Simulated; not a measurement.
{"formula": "Sr2AcTaN4", "space_group": "Pmn2_1", "property": "refractive index and optical absorption", "method": {"name": "r²SCAN by independent particles, moved to HSE06's gap, without excitons, local fields, phonons or spin–orbit coupling", "program": "dft", "known_error": "In our tests on 54 crystals with direct gaps over 1.2 eV, it missed the refractive index measured below the gap by 3% on average, while Abbe numbers were about a quarter too high, and absorption near the edge was often only half the measured."}, "notes": ["The onsets share the error of HSE06's gap. In our tests on 150 semiconductors to which it gave 1 to 4 eV, HSE06 missed the measured gap by 0.3 eV on average, and was up to about 1 eV too narrow in ionic ones.", "The remaining notes are on the crystal's structure and ground state.", "The gap in r²SCAN is typically 20 to 30% too narrow, by our tests."], "structure": {"cell": {"a": 7.821, "b": 7.108, "c": 5.802}, "sites": [["Sr", "4b", 0.2443, 0.164, 0], ["Ac", "2a", 0, 0.3647, 0.4974], ["Ta", "2a", 0, 0.6793, 0.9743], ["N", "2a", 0, 0.4081, 0.0492], ["N", "2a", 0, 0.6817, 0.6424], ["N", "4b", 0.2147, 0.8077, 0.0615]], "relaxed_in": "r²SCAN", "starting_structure": "a calculated one from the Alexandria database"}, "values": {"refractive_index_at_long_wavelengths": 2.29, "electronic_permittivity": 5.26, "refractive_index_at_589_nm": 2.41, "refractive_index_at_589_nm_by_polarisation": {"along a": 2.45, "along b": 2.4, "along c": 2.39}, "birefringence_at_long_wavelengths": 0.036, "birefringence_at_589_nm": 0.055, "abbe_number": null, "onset_of_direct_absorption_at_1_per_μm_eV": 3.19, "onset_above_band_gap_eV": 0.69, "onset_of_direct_absorption_at_10_per_μm_eV": 3.56, "direct_absorption_at_589_nm_per_μm": 0, "efficiency_of_an_ideal_solar_cell_0.5_μm_thick_by_direct_absorption_percent": 3.3}, "ground_state": {"method": "r²SCAN", "program": "dft", "energy_above_hull_meV_per_atom": 3, "magnetic_order": "none"}, "notes_on_the_results": {"notes": ["Every transition is moved up by 0.59 eV, which makes the least direct gap 2.52 eV, as in HSE06. The band gap in HSE06 is 2.50 eV, and without phonons nothing is absorbed between the two.", "The transition across r²SCAN's least direct gap, at Γ, is forbidden or nearly so: its Kane energy 2|p|²/m is under 0.01 eV. The first transition at that point whose mean Kane energy is 1 eV or more lies 0.99 eV higher.", "Direct absorption that is under 1 per μm, but can still matter in a thick piece, begins at the least direct gap of 2.52 eV.", "Some polarisation reaches 1 per μm at 3.08 eV, and at 3.24 eV all of them do, a spread of 0.16 eV. By axis, it is first reached at 3.08 eV along a, 3.24 eV along b and 3.20 eV along c.", "Up to 10 eV, the mean ε₂, smoothed by 0.1 eV, has a peak of 8.1 at 5.5 eV.", "The mean index rises by 0.1043 from 656 to 486 nm, for an Abbe number of 13.5, which doesn't count, since the crystal absorbs at or near those wavelengths.", "Sunlight (AM1.5G) offers 6.2 mA/cm² above the band gap of 2.50 eV, of which a film 500 nm thick on a mirror, with no reflection at its front, absorbs 1.7. With only the radiative loss of a perfect absorber with that gap, a film's efficiency would be 3.3%."]}, "run_times": {"this_property": ["HSE06 single point with band energies (16 atoms, 36 k-points, bands at 6 k-points): 34 s on 32 vCPUs (Intel Xeon).", "r²SCAN single point with independent-particle optics, 2 runs (16 atoms, 48 k-points): 32 s (1 k-point for the optics, 80 empty bands) and 8.0 min (117 empty bands, k·p interpolation between the k-points) on 4 vCPUs (AMD EPYC).", "Together these used 52 vCPU-minutes."]}}